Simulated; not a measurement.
{"film": "amorphous InGaZnO₄", "defect": "one H in an oxygen vacancy", "method": "Plane-wave PAW DFT in VASP 6.6.1, with the potentials In_d, Ga_d_GW, Zn, O and H, at 450 eV, in a periodic amorphous cell of about 72 metal atoms, made self-consistent at the one k-point (¼, ¼, ¼). Each run begins with a rough one in PBEsol, which in a charged cell gives a BRMIX warning, as it starts from neutral atoms. Every run is a single point at a structure that r²SCAN relaxed in our DFT code, in a cell that a learned potential had quenched. A defect's structure is a minimum from a search about one site. It needn't be the lowest there, nor its charge the stable one. The cell has one defect for about 100 O, and a uniform background cancels any charge. Its O are matched to the perfect film's by the least movement, which also names any vacant site, and a distance from the defect is from the nearest of that site and its H. r²SCAN and LAK are meta-GGAs, and HSE06 is a screened hybrid. A quadrupole coupling, as NMR sees it, is C_Q = eQV_zz/h, where V_zz is the largest principal value in size of the electric field gradient at the nucleus, with the atoms at rest and no spin. η is that tensor's asymmetry, from 0 to 1, and near 1 the sign of C_Q means little. Q is 2.85783 for ²H, −25.58 for ¹⁷O, 772 for ¹¹⁵In, 107 for ⁷¹Ga and 122 for ⁶⁷Zn, in mb (Pyykkö, Mol. Phys. 116, 1328, 2018), the last good to 8%. The cores are frozen, so their polarisation is left out. The atoms described are any H, any hydroxyl's O, the nearest metal to any H on metal and, where electrons are trapped, the nearby metal or pair of metals whose spheres gain most s electrons in r²SCAN. Beside an H, those must also match the metals that hold the electrons in our DFT code. If that leaves no O or no metal, the most changed one is added, which is that within 4 Å whose 1s level the defect moves most, up or down. In, Ga and Zn count as bonded to O within 2.65, 2.35 and 2.5 Å, and to H within 2.45, 2.2 and 2.25, and H to O within 1.3.", "film's_making": "The film is modelled by 8 cubic, periodic and stoichiometric cells of 168 atoms, with no surface and no hydrogen of their own. A learned potential cooled each from a melt, at 10 K/ps from 1,900 to 700 K, at no pressure. r²SCAN relaxed the cells to zero pressure, though a cube keeps a shear stress of about 1 GPa, and aged them: it put a vacancy (neutral, and +2) or a proton at each O, or a hydride beside each metal atom, relaxed, undid that and relaxed again, and kept any form that was over 0.04 eV lower with no O–O or metal–metal bond. A wider search can still find lower ones. A sputtered or ALD film isn't made so, and its structure may differ.", "known_errors": "Against PySCF's r²SCAN with all electrons in 11 small molecules, the gradients at In, Ga and Zn were on average 10 to 12% too small with the usual potentials, and 2 to 4% with semicore ones, which free the next s and p shells. With either they were about 4% too small at O, and 3% too large at H. In four cells of amorphous InGaZnO₄, semicore potentials raised In's by 10%, Ga's by 9% and Zn's by 4%. No value here is corrected for that. In five defects' cells with the usual potentials, a cutoff of 600 eV or four k-points moved an element's in r²SCAN by under 1% on average. No larger cell was tried, and no second code has repeated a film.", "lab_check": "Against seven measured couplings of Zn, Ga and O in crystalline oxides and hydroxides, r²SCAN's median miss was 20%, which misses our bar of 15%, LAK's 20% and HSE06's 18%. r²SCAN's were 20 to 26% too small at three Ga, 43% at the one Zn, and up to 17% too large at three O. With semicore potentials, which we tried afterwards, its median miss was 18%. We found none at In or H, or in a film.", "series": "Quadrupole couplings: single H atoms in oxygen vacancies in amorphous InGaZnO₄", "cell": {"name": "cell 2, site 148", "atoms_with_no_defect": "In24 Ga24 Zn24 O96", "side_Å": 12.93, "film's_density_g/cm³": 5.84}, "charge": "+1", "hydrogen_is": "H on metal", "metals_about_the_vacant_site_in_the_perfect_film": "In2GaZn", "atoms_within_4_Å_of_the_defect_or_described_below,_by_their_numbers_in_this_cell,_xyz_in_Å": "the vacant site: -0.41 0.03 0.04; H 167: 0.00 0.00 0.00; Ga 24: 1.17 0.97 -0.75; In 13: -0.08 -1.66 -1.48; Zn 64: -2.54 0.75 -0.54; In 5: -1.37 -1.17 1.84; O 112: 0.54 0.21 -2.46; O 93: 1.85 1.40 1.02; O 146: -1.98 -0.79 -1.83; O 142: -0.34 -2.55 0.44; O 126: -2.01 2.39 0.43; O 78: -3.12 -0.29 1.02; O 120: 0.68 2.77 -1.05; O 129: 2.93 0.35 -1.35; O 115: 0.10 -0.58 3.21; Zn 55: -1.25 0.60 -3.14; Zn 53: 1.22 1.12 2.99; O 131: 1.94 -2.57 -1.27; O 135: -1.96 2.18 -2.20; Ga 33: -1.14 3.36 -0.89; Zn 56: 1.51 -3.57 0.38; In 4: 1.27 3.60 0.96; Ga 30: 3.47 -1.49 -1.14", "about_this_form": ["A wider search in r²SCAN has since found a lower form at this site and charge."], "nuclei": [{"nucleus": "²H of atom 167", "is": "an H on metal", "neighbours_(and_how_many_O_each_metal_has)": "Ga at 1.69 Å (4 O), In at 2.23 Å (5 O); nearest O at 2.52 and 2.54 Å", "C_Q_MHz": {"r²SCAN": 0.048, "LAK": 0.05, "HSE06": 0.049}, "η": {"r²SCAN": 0.39, "LAK": 0.38, "HSE06": 0.38}}, {"nucleus": "¹⁷O of atom 146", "is": "the most changed O within 4 Å", "neighbours_(and_how_many_O_each_metal_has)": "Zn at 1.93 Å (4 O), Zn at 2.04 Å (4 O), Zn at 2.09 Å (5 O), In at 2.13 Å (5 O)", "from_the_defect_Å": 2.58, "in_the_perfect_film": "Zn at 1.87 Å (4 O), Zn at 2.00 Å (4 O), In at 2.13 Å (6 O), Zn at 2.20 Å (6 O)", "moved_from_there_Å": 0.23, "in_the_perfect_film_in_r²SCAN": {"C_Q_MHz": -2.59, "η": 0.84}, "C_Q_MHz": {"r²SCAN": -1.76, "LAK": -1.7, "HSE06": 1.82}, "η": {"r²SCAN": 0.93, "LAK": 0.81, "HSE06": 0.91}}, {"nucleus": "⁷¹Ga of atom 24", "is": "the nearest metal to an H on metal", "neighbours": "O at 1.89, 1.94, 1.97 and 1.97 Å; H at 1.69 Å; nearest metal In at 3.00 Å", "from_the_defect_Å": 1.69, "in_the_perfect_film": "O at 1.89, 1.90, 1.94, 1.96 and 2.04 Å; nearest metal In at 2.98 Å", "moved_from_there_Å": 0.11, "in_the_perfect_film_in_r²SCAN": {"C_Q_MHz": -10.0, "η": 0.76}, "C_Q_MHz": {"r²SCAN": -7.9, "LAK": -7.8, "HSE06": -8.3}, "η": {"r²SCAN": 0.71, "LAK": 0.73, "HSE06": 0.68}}], "other_atoms_within_4_Å": {"columns": "the atom (and its neighbours), its distance from the defect in Å, C_Q in MHz in the perfect film in r²SCAN, the same here in r²SCAN, LAK and HSE06, and η here in r²SCAN", "rows": ["In 13 (5 O and 1 H, was 6 O) 2.23 185 151 149 159 0.07", "Zn 64 (5 O, was 6 O) 2.32 3.0 15.8 16.2 15.9 0.26", "In 5 (5 O, was 6 O) 2.37 114 208 207 221 0.93", "O 112 (In2GaZn) 2.52 2.19 1.88 1.80 1.96 0.32", "O 93 (In2GaZn) 2.54 2.00 2.25 2.03 2.39 0.73", "O 142 (In3Zn) 2.61 0.63 1.72 -1.60 1.82 0.97", "O 126 (InGaZn) 2.88 3.93 4.18 3.79 4.45 0.36", "O 78 (In2Zn2) 2.90 2.96 2.35 2.30 2.44 0.88", "O 120 (In2Ga2) 3.04 -2.36 -2.63 -2.50 -2.71 0.44", "O 129 (In3Ga2) 3.25 2.49 -2.80 -2.76 -2.80 0.90", "O 115 (InGaZn2) 3.26 -2.08 -2.40 -2.24 -2.53 0.47", "Zn 55 (4 O) 3.34 -22.3 -23.7 -23.8 -24.6 0.74", "Zn 53 (4 O) 3.42 20.0 20.2 20.5 20.6 0.50", "O 131 (In2GaZn) 3.46 1.75 1.85 1.67 1.94 0.56", "O 135 (Ga2Zn2) 3.48 4.31 4.41 4.15 4.51 0.56", "Ga 33 (5 O) 3.53 -18.3 -19.3 -19.4 -20.2 0.31", "Zn 56 (4 O) 3.89 -19.4 -21.9 -22.2 -22.8 0.90", "In 4 (5 O) 3.94 -207 -220 -218 -235 0.86", "Ga 30 (4 O) 3.95 -16.4 -18.1 -18.1 -19.0 0.72"]}, "run_times": ["r²SCAN ground state, with core levels and field gradients, in VASP, 2 runs (168 atoms): 905 to 1,333 s each on 16 vCPUs (AMD EPYC, Intel Xeon).", "LAK ground state, with core levels and field gradients, in VASP (168 atoms): 2,144 s on 16 vCPUs (AMD EPYC).", "HSE06 ground state, with core levels and field gradients, in VASP (168 atoms): 3,697 s on 16 vCPUs (Intel Xeon)."]}